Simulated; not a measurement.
{"formula": "Mn2B", "space_group": "I4/mcm", "property": "relaxed structure and ground state", "method": {"name": "vdW-DF2", "program": "VASP 6.6.1", "in_general": "The crystal is relaxed with density functional theory in VASP, a plane-wave PAW code, using vdW-DF2, a nonlocal van der Waals functional, with spin. DFT starts from a learned potential's guess (PET-MAD or PET-OMat) where that lies near the starting structure, and from the starting structure too where the guess goes far. A few collinear magnetic orders are tried wherever a moment survives, and the relaxation keeps the starting symmetry unless such an order lowers it. All this is at 0 K, for perfectly ordered crystals, without zero-point energy, spin–orbit coupling or a Hubbard U. VASP gives the energies, forces and stresses, and our own optimiser moves the atoms and the cell, with the stress corrected for the finite cutoff.", "caveats": ["This functional's exchange is a GGA's, which makes a magnetic insulator's gap far too narrow, or closes it. In our test rev-vdW-DF2 gave NiCl₂ 1.0 eV, where HSE06 gave 4.2."]}, "notes": ["This functional's exchange is a GGA's, which makes a magnetic insulator's gap far too narrow, or closes it. In our test rev-vdW-DF2 gave NiCl₂ 1.0 eV, where HSE06 gave 4.2."], "structure": {"cell": {"a": 5.141, "c": 4.243}, "sites": [["Mn", "8h", 0.1615, 0.6615, 0], ["B", "4a", 0, 0, 0.25]], "relaxed_in": "vdW-DF2", "starting_structure": "a measured one from the Crystallography Open Database", "before_relaxation": {"space_group": "I4/mcm", "cell": {"a": 5.148, "c": 4.208}, "sites": [["Mn", "8h", 0.163, 0.663, 0], ["B", "4a", 0, 0, 0.25]]}}, "values": {"volume_Å3_per_atom": 9.35, "density_g_per_cm3": 7.15, "formation_energy_eV_per_atom": -0.264, "band_gap_eV": 0.0, "magnetic_order": "antiferromagnetic", "net_spin_moment_μB_per_formula_unit": 0.0, "largest_atomic_spin_moment_μB": 1.44}, "measured": ["Measured at an unlisted temperature: a = 5.148 Å and c = 4.208 Å (Acta Chemica Scandinavica, 1950; COD 1511237). The relaxed volume is 0.6% larger. In the measured cell, the relaxed fractional coordinates put every atom within 0.02 Å of its measured place."], "notes_on_the_results": {"notes": ["Relaxed Mn₂B: space group I4/mcm, 6 atoms in the primitive cell, 9.35 Å³ per atom, 7.15 g/cm³", "Neighbours: Mn has 4 B at 2.20 Å and 11 Mn at 2.35 to 2.73 Å. B has 2 B at 2.12 Å and 8 Mn at 2.20 Å.", "Formation energy: −0.264 eV per atom, from antiferromagnetic γ-Mn (space group I4/mmm, not its usual form) and α-rhombohedral B (space group R-3m).", "Magnetism: antiferromagnetic, with no net moment. Spins are opposed in all of the Mn–Mn pairs at 2.35 Å and in all at 2.48 Å. The spins form alternating (110) layers, 1.3 to 2.3 Å apart. The moments within atomic spheres, whose radii are about 0.4 of each atom's shortest bond and so grow with it, are Mn ±1.44 and 0.00 μB.", "This is the lowest state found from 17 collinear starts. On the structure relaxed from parallel spins, rougher runs with fewer k-points give the states these energies in meV per magnetic atom, by the share of Mn–Mn pairs that are opposed: this order (all at 2.33 Å and all at 2.46 Å), −32; all at 2.33 Å, all at 2.46 Å and half at 2.66 Å, −27; none at 2.33 Å, none at 2.46 Å and all at 2.66 Å (0.5 μB on Mn), −9.6; all at 2.33 Å, none at 2.46 Å and half at 2.66 Å (0.5 μB on Mn), −4.2; no moments, 0. With each relaxed and with the full k-points, this state lies 40 meV per magnetic atom below the state without moments. The list leaves out further states, from −1.3 up. The atoms that count as magnetic here are half of the Mn.", "This order strains the crystal by up to 0.4%, which is averaged out in the structure above.", "Band gap (vdW-DF2): none, so it is a metal. The density of states at the Fermi level, averaged over about 0.1 eV, is 0.63 per eV per atom."]}, "run_times": {"this_calculation": ["VASP, vdW-DF2 single point, 23 runs: from 30 s (6 atoms, 8×8×8 k-mesh, light settings) to 8.7 min (12 atoms, 180 k-points, spin-polarised, light settings) on 16 vCPUs, summing to 56 min.", "The learned potential PET-OMat, finite-difference Hessian to precondition DFT's relaxation, 8 runs (6 atoms): 6 to 10 s each on 4 vCPUs (AMD EPYC), summing to 61 s.", "VASP, vdW-DF2 relaxation, 8 runs (6 atoms): from 1.7 min (864 k-points, 3 steps) to 9.4 min (7×7×7 k-mesh, spin-polarised, 5 steps) on 16 vCPUs, summing to 36 min.", "VASP, vdW-DF2 single point with band energies (6 atoms, 768 k-points, bands at 331 k-points, spin-polarised): 3.6 min on 16 vCPUs (AMD EPYC).", "Together these used 25 vCPU-hours."]}}